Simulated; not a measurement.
{"formula": "AuSBr", "space_group": "P2_1/c", "property": "one free layer's structure and bands, and the energy to peel it off the crystal", "method": {"name": "r²SCAN+rVV10, with HSE06 for the gap that is marked so", "program": "dft", "known_error": "In our tests its exfoliation energies lay within the wide scatter of measurements for three crystals and 35% under the one measurement for a fourth, the gaps of 11 monolayers were on average a fifth narrower than tunnelling spectra give on a substrate (which itself narrows them), and the ionisation energies of three dichalcogenides were within 0.15 eV of the usual values on a substrate, so that with the narrow gaps their affinities came out 0.4 to 0.6 eV too large, while wide-gap BN's ionisation energy was 1.5 eV too small. Those tests were all without HSE06."}, "notes": ["X lies along the layer's a, and Y along its b.", "The layer's other figures leave out spin–orbit coupling.", "The shortest contact between the crystal's layers is Br–Br.", "The layer was relaxed with about 14 Å of vacuum between its images, keeping its symmetry, and wasn't tested for distortions or unstable vibrations. Its cell is converged to about 0.3% by its stress, with any steps made between relaxations in fixed cells.", "The space group and the ground state are the bulk crystal's, as are the sizes of the errors in the later notes, though their warnings about the method hold for the layer too.", "The remaining notes are on the crystal's structure and ground state.", "In our tests on compounds of Rh, Ir, Pd, Pt or Au with oxygen or a halogen, the gap in r²SCAN+rVV10 was typically 30 to 50% narrower than HSE06's, which may itself be too wide."], "caution": "Some of these results are doubtful; see the notes after them.", "structure": {"free_layer": {"layer_group_in_its_standard_setting": "p2_1/b11", "cell": {"a": 6.429, "b": 7.262, "gamma": 90.0}, "columns": ["element", "x", "y", "height_Å"], "atoms": [["Au", 0.2657, 0.3756, -0.22], ["Au", 0.7657, 0.1244, -0.22], ["Au", 0.2343, 0.8756, 0.22], ["Au", 0.7343, 0.6244, 0.22], ["S", 0.4251, 0.6452, -1.038], ["S", 0.9251, 0.8548, -1.038], ["S", 0.0749, 0.1452, 1.038], ["S", 0.5749, 0.3548, 1.038], ["Br", 0.0107, 0.4125, -2.067], ["Br", 0.5107, 0.0874, -2.067], ["Br", 0.4893, 0.9125, 2.067], ["Br", 0.9893, 0.5875, 2.067]], "relaxed_in": "r²SCAN+rVV10"}, "bulk_crystal": {"cell": {"a": 6.588, "b": 7.248, "c": 6.504, "beta": 107.22}, "sites": [["Au", "4e", 0.0323, 0.1254, 0.278], ["S", "4e", 0.1657, 0.6453, 0.9727], ["Br", "4e", 0.3242, 0.0892, 0.1117]], "relaxed_in": "r²SCAN+rVV10", "starting_structure": "a calculated one from the Alexandria database"}}, "values": {"exfoliation_energy_meV_per_Å2": 16.5, "exfoliation_energy_meV_per_atom": 65, "layer_band_gap_eV": 1.44, "layer_gap_is_direct": true, "layer_valence_top_at": "a point 0.9 of the way from Γ to Y", "layer_conduction_bottom_at": "a point 0.9 of the way from Γ to Y", "layer_band_gap_hse06_eV": 2.11, "layer_band_gap_with_spin_orbit_eV": 1.39, "layer_ionisation_energy_eV": 7.05, "layer_electron_affinity_eV": 5.61, "layer_magnetic_order": "none", "layer_thickness_between_outermost_nuclei_Å": 4.13, "layer_strain_when_freed_percent": {"least": -1.2, "greatest": 0.2}, "layer_spacing_in_the_crystal_Å": 6.29, "shortest_contact_between_layers_Å": 3.34}, "ground_state": {"method": "r²SCAN+rVV10", "program": "dft", "energy_above_hull_meV_per_atom": 18, "magnetic_order": "none"}, "notes_on_the_results": {"notes": ["Where the edges lie is less sure than the gap, since other valleys may come close.", "In HSE06, by the DFT code, at the same positions and without spin–orbit coupling, the layer's gap is 2.11 eV, direct or nearly so. The crystal's gap in HSE06 is 1.87 eV.", "In the DFT code's r²SCAN+rVV10, the layer's gap is 1.39 eV with spin–orbit coupling and 1.44 eV without.", "The remaining notes are on the crystal's structure and ground state.", "The crystal lies 18 meV per atom above another structure of this formula, one from our own calculations in space group R-3."]}, "run_times": {"this_property": ["r²SCAN+rVV10 single point, 13 runs (12 atoms): from 11 s (9 k-points, cell with vacuum) to 37 s (80 k-points) on 4 vCPUs, summing to 5.2 min.", "r²SCAN+rVV10 single point (12 atoms, 80 k-points): 6 s on 16 vCPUs (AMD EPYC).", "r²SCAN+rVV10 relaxation in a fixed cell, 4 runs (12 atoms, 16 k-points, cell with vacuum, 5 steps): 10 to 29 s each on 16 vCPUs (AMD EPYC), summing to 62 s.", "r²SCAN+rVV10 single point with band energies, 6 runs (12 atoms, cell with vacuum): from 11 s (12 k-points, bands at 40 k-points) to 26 s (12 k-points, bands at 56 k-points) on 16 vCPUs, summing to 1.8 min.", "HSE06 single point with band energies (12 atoms, 12 k-points, bands at 6 k-points, cell with vacuum): 35 s on 32 vCPUs (Intel Xeon).", "HSE06 single point with band energies (12 atoms, 48 k-points, bands at 7 k-points): 26 s on 16 vCPUs (AMD EPYC).", "r²SCAN+rVV10+SOC single point with band energies (12 atoms, 9 k-points, bands at 16 k-points, cell with vacuum): 20 s on 16 vCPUs (AMD EPYC).", "Together these used 99 vCPU-minutes."]}}